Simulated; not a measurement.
{"formula": "Na2Mn(SO4)2·4H2O", "space_group": "P2_1/c", "property": "dielectric response", "method": {"name": "r²SCAN+U (U = 1.7 eV on Mn) finite displacements for the vibrations and the Born charges, by forces and Berry phases, and HSE06 perturbation theory for the electronic permittivity, at 0 K, in its magnetic order", "program": "dft", "known_error": "In our tests of this method on magnetic insulators in which HSE06 gave a value, most of them with a U, the electronic permittivity was typically 5% from the measured one (12 crystals, whose mean errors reached 10%), and the static one typically 7% (15, many measured at room temperature, whose mean errors reached 21%), but no tested crystal was molecular or hydrogen-bonded."}, "notes": ["Perturbation theory here doesn't take r²SCAN with spin, so the electronic permittivity is HSE06's, on the same structure.", "Harmonic stretches of bonds to H lie several per cent above the real ones.", "Any group that turns in the real crystal, and would add to the static permittivity, is held here in one orientation.", "The indices and the reflectance, at normal incidence, hold well below the gap and above the vibrations, and the polarisability is by Clausius and Mossotti's relation. A single permittivity is a mean over directions, and the single index and the reflectance follow from the mean electronic permittivity. The principal indices are listed lowest first, and the birefringence is their spread.", "Tensors have x along a and y in the plane of a and b, and a Born tensor is that of the atom at its site's listed position, with a row for each direction of the field. An element's sites are numbered in the structure's order.", "The listed frequencies are harmonic, at Γ and transverse, with each degenerate set given once. Stability away from Γ wasn't calculated.", "The remaining notes are on the crystal's structure and ground state.", "In our tests on oxides of divalent Mn or Ni, the gap in r²SCAN with a U was mostly too narrow, by up to 1.8 eV.", "r²SCAN+U can choose the wrong magnetic order, or give one to a crystal that really has none."], "caution": "The crystal's structure or ground state is in some doubt; see the notes after the results.", "values": {"static_permittivity": 6.06, "electronic_permittivity": 2.25, "ionic_permittivity": 3.82, "refractive_index": 1.5, "principal_refractive_indices": [1.496, 1.5, 1.503], "birefringence": 0.007, "reflectance_below_the_gap": 0.04, "electronic_polarisability_Å3_per_formula_unit": 17.7, "static_permittivity_tensor": [[5.95, 0, -0.7], [0, 6.07, 0], [-0.7, 0, 6.17]], "electronic_permittivity_tensor": [[2.25, 0, 0.01], [0, 2.25, 0], [0.01, 0, 2.25]], "born_charges_e": [{"site": "Na", "mean": 1.13, "tensor": [[1.14, -0.03, 0.01], [0.03, 1.14, 0.04], [-0.01, -0.03, 1.13]]}, {"site": "Mn", "mean": 2.32, "tensor": [[2.36, -0.06, 0.01], [0.32, 2.33, 0.2], [0.22, 0.17, 2.27]]}, {"site": "H1", "mean": 0.58, "tensor": [[0.51, -0.09, -0.36], [-0.02, 0.46, 0.09], [-0.23, 0.14, 0.76]]}, {"site": "H2", "mean": 0.6, "tensor": [[0.52, 0.49, 0.11], [0.31, 0.91, 0.1], [0.08, 0.08, 0.36]]}, {"site": "H3", "mean": 0.63, "tensor": [[0.46, 0.38, -0.12], [0.34, 0.92, -0.23], [-0.24, -0.46, 0.52]]}, {"site": "H4", "mean": 0.58, "tensor": [[0.6, -0.04, 0.32], [0, 0.34, 0.06], [0.44, 0, 0.8]]}, {"site": "S", "mean": 3.36, "tensor": [[3.37, -0.23, 0.17], [0.37, 3.24, -0.34], [-0.2, -0.16, 3.47]]}, {"site": "O1", "mean": -1.14, "tensor": [[-0.97, -0.1, 0.2], [0.05, -1.33, -0.11], [0.23, -0.22, -1.12]]}, {"site": "O2", "mean": -1.08, "tensor": [[-0.95, -0.16, -0.07], [-0.09, -1.04, -0.12], [-0.18, -0.01, -1.25]]}, {"site": "O3", "mean": -1.34, "tensor": [[-1.28, -0.4, -0.3], [-0.52, -1.53, -0.35], [-0.23, -0.3, -1.2]]}, {"site": "O4", "mean": -1.45, "tensor": [[-1.17, -0.44, -0.29], [-0.34, -1.94, -0.66], [-0.23, -0.64, -1.25]]}, {"site": "O5", "mean": -1.52, "tensor": [[-1.18, -0.06, 0.18], [-0.15, -1.1, 0.2], [0.25, 0.1, -2.27]]}, {"site": "O6", "mean": -1.51, "tensor": [[-2.23, -0.12, 0.13], [0, -1.22, -0.04], [0.21, -0.01, -1.08]]}], "infrared_active_frequencies_cm-1": [59, 75, 80, 95, 103, 109, 123, 124, 126, 127, 127, 134, 147, 162, 165, 169, 174, 187, 188, 207, 208, 215, 219, 224, 231, 258, 259, 269, 275, 337, 339, 377, 384, 437, 440, 462, 470, 546, 563, 597, 598, 607, 611, 619, 619, 639, 679, 713, 716, 763, 787, 861, 865, 927, 927, 977, 978, 1058, 1063, 1096, 1106, 1164, 1166, 1618, 1618, 1683, 1684, 3329, 3339, 3367, 3382, 3467, 3472, 3501, 3523], "permittivity_that_each_adds": [0.27, 0.0, 0.09, 0.01, 0.02, 0.39, 0.01, 0.0, 0.25, 0.02, 0.18, 0.11, 0.06, 0.29, 0.39, 0.01, 0.17, 0.01, 0.02, 0.18, 0.0, 0.09, 0.09, 0.01, 0.1, 0.15, 0.02, 0.0, 0.06, 0.02, 0.01, 0.0, 0.03, 0.0, 0.0, 0.01, 0.01, 0.05, 0.01, 0.03, 0.01, 0.0, 0.0, 0.01, 0.03, 0.05, 0.01, 0.01, 0.08, 0.02, 0.07, 0.02, 0.0, 0.01, 0.0, 0.01, 0.0, 0.09, 0.0, 0.06, 0.03, 0.04, 0.03, 0.0, 0.0, 0.0, 0.01, 0.01, 0.01, 0.01, 0.0, 0.0, 0.01, 0.01, 0.0], "other_optical_frequencies_cm-1": [78, 80, 80, 82, 95, 105, 113, 122, 132, 139, 143, 154, 156, 166, 173, 183, 194, 197, 200, 212, 217, 227, 236, 248, 275, 276, 293, 300, 351, 353, 439, 443, 460, 467, 555, 564, 584, 602, 607, 608, 613, 621, 649, 690, 700, 705, 739, 788, 868, 880, 920, 924, 975, 981, 1053, 1071, 1102, 1159, 1194, 1199, 1621, 1625, 1679, 1681, 3329, 3342, 3366, 3376, 3471, 3482, 3502, 3524], "highest_polar_longitudinal_frequency_cm-1": 3528}, "structure": {"cell": {"a": 5.479, "b": 8.338, "c": 11.187, "beta": 99.38}, "sites": [["Na", "4e", 0.1213, 0.0752, 0.3652], ["Mn", "2a", 0, 0, 0], ["H", "4e", 0.2439, 0.7173, 0.0142], ["H", "4e", 0.2212, 0.6426, 0.3363], ["H", "4e", 0.2375, 0.0448, 0.8112], ["H", "4e", 0.3366, 0.7066, 0.6386], ["S", "4e", 0.3806, 0.2089, 0.6364], ["O", "4e", 0.1261, 0.5421, 0.3281], ["O", "4e", 0.1862, 0.7216, 0.5789], ["O", "4e", 0.2148, 0.0833, 0.5785], ["O", "4e", 0.3259, 0.1353, 0.0743], ["O", "4e", 0.3556, 0.2242, 0.767], ["O", "4e", 0.3559, 0.6682, 0.8691]], "relaxed_in": "r²SCAN+U (U = 1.7 eV on Mn)", "starting_structure": "a measured one from the Crystallography Open Database"}, "ground_state": {"method": "r²SCAN+U", "program": "dft", "energy_above_hull_meV_per_atom": 0, "magnetic_order": "ferromagnetic", "kind_of_order_is_decided_in_this_method": false}, "notes_on_the_results": {"notes": ["Of the 3.82 that the ions add to the mean permittivity, 0.39 comes from the vibration at 165 cm⁻¹ (kinetic energy 42% O, 30% Na and 18% Mn) and 0.39 from that at 109 cm⁻¹ (55% O, 23% Mn and 17% Na). The lowest vibration that adds 0.1 or more is at 59 cm⁻¹ (64% O and 18% Mn), and adds 0.27. The polar vibrations' mean frequency, weighted by what each adds and taken over inverse squares, is 133 cm⁻¹.", "The lowest optical vibration's kinetic energy is 64% O and 18% Mn, and the highest one's 93% H.", "The structure's symmetry forbids piezoelectricity.", "For comparison, the crystal was relaxed again and calculated wholly in PBEsol, with a U of 3.9 eV on Mn. Its volume there is 0.9% larger. Its gap on the k-mesh is then 4.19 eV. That gives a mean electronic permittivity of 2.40 and a static one of 6.52, with the lowest vibration at 57 cm⁻¹. That relaxation, and any run in PBEsol with phonons or Berry phases, count in this record's times, but not in its values.", "The remaining notes are on the crystal's structure and ground state.", "The magnetic order is undecided, since the lowest states are too close to rank with confidence.", "The gap depends on the order: in r²SCAN+U and on the same k-points, another state, with opposed spins and no net moment, has a gap that is 0.11 eV wider."]}, "run_times": {"this_property": ["r²SCAN+U finite-difference Γ-point phonons with their ground state (50 atoms, 24 k-points, spin-polarised): 30 min on 16 vCPUs (Intel Xeon).", "r²SCAN+U single point with Berry-phase polarisation, 76 runs (50 atoms, 30 k-points, spin-polarised): 14 s to 1.9 min each on 16 vCPUs (Intel Xeon), summing to 64 min.", "HSE06 single point (50 atoms, 6 k-points, spin-polarised): 55 s on 16 vCPUs (Intel Xeon).", "HSE06 DFPT permittivity and Born charges with their ground state (50 atoms, 6 k-points, further k-points of its own for the field's response, spin-polarised): 8.5 min on 32 vCPUs (Intel Xeon).", "PBEsol+U single point, 2 runs (50 atoms, spin-polarised): 14 s (24 k-points) and 41 s (84 k-points) on 16 vCPUs (Intel Xeon).", "PBEsol+U relaxation (50 atoms, 24 k-points, spin-polarised, 8 steps): 60 s on 16 vCPUs (Intel Xeon).", "PBEsol+U single point with band energies, 2 runs (50 atoms, 84 k-points, spin-polarised): 40 s (bands at 5 k-points) and 81 s (bands at 74 k-points) on 16 vCPUs (Intel Xeon).", "PBEsol+U DFPT Γ-point phonons, permittivity and Born charges with their ground state (50 atoms, 16 k-points, further k-points of its own for the field's response, spin-polarised): 7.3 min on 16 vCPUs (Intel Xeon).", "Together these used 33 vCPU-hours."]}}